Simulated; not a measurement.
{"what": "The least recoil energy that knocks Si off a surface, as in sputtering and in the ion step of plasma atomic layer etching", "surface": "a rearranged form of amorphous SiO₂ with OH, then modified (added HF: 4 in the cell, or 2.8 per nm²)", "kick": "It's given to the Si atom, and not to the ligands that hang on it, along the outward normal.", "series": "Other records change the material, its ending, the modifier, its coverage, the kicked atoms or the angle.", "method": "Born–Oppenheimer molecular dynamics in plane-wave PAW DFT, with r²SCAN in VASP, a cutoff of 400 eV and no dipole correction. It has Γ alone, Gaussian smearing of 0.08 eV, whose free energy it follows, and the PAW files F, H, O and Si.", "search": "The kicked atoms are given one common velocity, and the rest start still, at 0 K. Velocity Verlet moves them on VASP's forces, with no thermostat and a time step that keeps each move under about 0.1 Å. As bonds stretch, the electrons are solved again from spin-polarised starts, and a lower state is taken. A trial near the threshold then goes back to about where that state became the lower. The energy that it still gains is added to the outward motion of the kicked atoms and their ligands. A trial ends once the leading atom has turned back, or has come clear, with whatever it carries, by 2.5 Å more than the covalent radii's sum and at least 4 Å, or by 0.8 Å less once it's over the whole slab and pulled by under 0.2 eV/Å. One that does neither in 1.6 ps or 700 steps, or that nears the slab's next image, counts as not leaving. One that is clear counts as leaving if it has energy to spare. That is its kinetic energy along the normal, less the binding that remains and the numerical drift of the total energy, of which a hot molecule, or one with atoms that weren't kicked, is charged only its rise's share. The binding comes from the slab and the fragment calculated apart, each neutral and as it stands. Kicks are tried until one that takes it off and one that doesn't lie within 6%. That assumes that a stronger kick never does less, which can fail where the atom runs into others or can take them with it. Where that seemed likely, a weaker kick was tried too.", "limits": "This is one site and one direction, and counts only the first flight. What leaves is taken to be neutral, and the electrons stay in their lowest state that was found. Their total spin is free to change, which a real flight may be too quick for, and would then cost more. There are no vibrations, which would spread the threshold, and no spin–orbit coupling, which would lower it for a heavy open-shell atom. It isn't the ion energy at which sputtering begins, since an ion passes on only part of its energy, and that has to be turned outwards.", "check_against_measurements": "Three thresholds in r²SCAN were checked against electron-beam damage. A threshold's largest part is the energy to free an atom, which was checked by 24 elements' cohesive energies, without zero-point or spin–orbit terms. In r²SCAN those are a mean of 0.36 eV (6%) off, and the differences between elements 0.51 eV (25%), of which 94% have the right sign. The three thresholds meet the marks that were set beforehand, and those differences miss theirs, of 20%. Neither check has a surface of this sort, so it's unchecked.", "slab": "F₄H₁₆O₆₀Si₂₉, over 145 Å². The slab was cut from a glass that the learned potential PET-MAD-S 1.6 quenched from the melt, and that r²SCAN+rVV10 relaxed to zero stress. Its lower part is held, and the cut bonds there are capped with H or OH. That potential chose which silanols to condense, and annealed the top, and r²SCAN+rVV10 then chose among several forms. This is one patch of 1.5 nm² of one glass, whose sites differ from each other and from other patches'. It has strained small rings, and hollows about 5 Å deep. All that, and any count in its name, describes the surface as it was first made. A further search with nothing added, on learned potentials and then in DFT, found a rearranged form, which is the start here. Its energy against the first, in eV a cell, is -1.62 in r²SCAN+rVV10, -2.00 in RPBE and -1.62 in rev-vdW-DF2. Back bonds broken: 3 Si–O. New ones: 2 Si–O. A real surface needn't have this form. The modified layer is the lowest, in r²SCAN+rVV10 in our DFT code, of those that learned potentials proposed after 5,088 trial structures. A plasma leaves a layer that is less ordered, and often thicker. Its lattice is r²SCAN+rVV10's, from our DFT code. Its free atoms were relaxed in r²SCAN in VASP, to a largest force of 0.03 eV/Å.", "threshold_in_r²SCAN": {"eV": 17.4, "between_eV": [16.92, 17.89], "found": "where the spare energy vanishes, by interpolation", "the_Si_leaves_just_above_it_as": "SiFO(OH)"}, "the_kicked_atoms": {"about": "In r²SCAN, before the kick. Bonds are judged by distance, up to 1.25 times the covalent radii's sum, but none is counted between a compound's cations, and only one for an H on a non-metal. Bader's charges scatter by about 0.1 e between like atoms.", "kicked_mass_Da": 28.1, "depth_of_the_Si_under_the_highest_atom_Å": 2.53, "bonds_to_the_rest_Å": {"Si–O": [1.59, 1.62, 1.62], "Si–F": [1.58]}, "in_the_way": "Going straight, a kicked Si would pass 1.38 Å from O 94. They're 1.62 Å apart at rest, and their covalent radii sum to 1.77. That atom is carried off too.", "Bader_charges_e": {"the_kicked_Si": 3.24, "mean_of_the_atoms_that_hold_it": {"F": -0.84, "O": -1.58}}, "the_slab's_gap_on_these_k_points_eV": 6.34}, "frozen_removal_energy": {"about": "The energy to take the kicked atoms far away with every atom frozen, theirs and the slab's, as single points on the r²SCAN structure. The slab and the free atoms are each neutral, and each the lowest that a few starting spins led to. The other methods start from r²SCAN's electronic states, and only rVV10 has long-range dispersion. Nothing relaxes, so it's more than a desorption energy.", "eV": {"r²SCAN": 21.79, "r²SCAN+rVV10": 21.91, "PBEsol": 22.03, "RPBE": 20.16, "HSE06": 21.72}, "the_methods": "agree that it costs energy", "spread_eV": 1.87, "spread_%_of_r²SCAN's": 8.6, "moments_in_r²SCAN_μB": {"free Si": 2, "the slab that is left": 4.0}}, "trials_in_r²SCAN": [{"kick_eV": 14.38, "outcome": "the Si turned back", "after_fs": 190, "steps_calculated": 142, "highest_rise_of_its_centre_with_any_ligands_still_near_it_Å": 2.74, "gained_by_changes_of_spin_state_eV": 0.04, "drift_of_the_total_energy_%_of_the_kick": 0.7}, {"kick_eV": 16.01, "outcome": "SiFO(OH) comes clear, but would fall back", "others_that_flew_clear_and_were_taken_out": ["H₂O, with 0.17 eV along the normal"], "after_fs": 750, "steps_calculated": 661, "highest_rise_of_its_centre_with_any_ligands_still_near_it_Å": 4.53, "binding_that_remains_eV": 0.03, "spare_eV": -0.2, "gained_by_changes_of_spin_state_eV": 0.06, "drift_of_the_total_energy_%_of_the_kick": 14.8}, {"kick_eV": 16.92, "outcome": "SiFO(OH) comes clear, but would fall back", "others_that_flew_clear_and_were_taken_out": ["H₂O, with 0.18 eV along the normal"], "after_fs": 659, "steps_calculated": 610, "highest_rise_of_its_centre_with_any_ligands_still_near_it_Å": 4.25, "binding_that_remains_eV": 0.07, "spare_eV": -0.19, "gained_by_changes_of_spin_state_eV": 0.1, "drift_of_the_total_energy_%_of_the_kick": 12.7}, {"kick_eV": 17.89, "outcome": "SiFO(OH) leaves", "after_fs": 484, "steps_calculated": 489, "highest_rise_of_its_centre_with_any_ligands_still_near_it_Å": 4.98, "binding_that_remains_eV": 0.0, "spare_eV": 0.21, "gained_by_changes_of_spin_state_eV": 0.04, "drift_of_the_total_energy_%_of_the_kick": 6.1}, {"kick_eV": 18.87, "outcome": "SiFO(OH) leaves", "after_fs": 376, "steps_calculated": 325, "highest_rise_of_its_centre_with_any_ligands_still_near_it_Å": 4.49, "binding_that_remains_eV": 0.08, "spare_eV": 0.18, "gained_by_changes_of_spin_state_eV": 0.09, "drift_of_the_total_energy_%_of_the_kick": 2.4}, {"kick_eV": 23.6, "outcome": "Si(OH)F leaves", "after_fs": 94, "steps_calculated": 81, "highest_rise_of_its_centre_with_any_ligands_still_near_it_Å": 3.84, "kinetic_energy_along_the_normal_eV": 4.44, "binding_that_remains_eV": 0.03, "spare_eV": 4.38, "drift_of_the_total_energy_%_of_the_kick": 0.3}, {"kick_eV": 30.8, "outcome": "SiF(OH) leaves", "after_fs": 90, "steps_calculated": 88, "highest_rise_of_its_centre_with_any_ligands_still_near_it_Å": 4.79, "kinetic_energy_along_the_normal_eV": 8.69, "binding_that_remains_eV": 0.5, "spare_eV": 8.24, "drift_of_the_total_energy_%_of_the_kick": -0.3}], "the_slowest_flight_that_left": {"about": "In r²SCAN, after the kick of 17.89 eV. The rise, the kinetic energy and the pull are along the normal, for the centre of mass of the kicked atoms with any ligands that hung on them, less any that have broken away. Their moment is that within the PAW spheres, which hold only part of it.", "columns": ["fs", "rise_Å", "kinetic_energy_eV", "the_cell's_potential_energy_eV", "pull_back_eV_per_Å", "moment_μB"], "rows": [[11.26, 0.51, 5.43, 6.86, 4.13, 0.2], [24.74, 1.0, 3.72, 11.95, 3.62, 0.46], [42.74, 1.51, 1.85, 10.56, 2.36, 0.51], [65.1, 2.02, 1.54, 10.44, 0.0], [88.24, 2.51, 1.17, 12.18, 2.11, 0.2], [120.55, 3.02, 0.56, 11.57, 6.28, 0.0], [294.53, 3.5, 0.21, 12.37, 0.55, 0.0], [386.23, 4.01, 0.2, 11.85, -1.3, 0.0], [435.65, 4.51, 0.38, 11.87, 5.28, 0.0]], "as_SiFO(OH)_comes_clear": {"angle_from_the_normal_deg": 57, "kinetic_energy_of_its_sideways_motion_eV": 0.77, "kinetic_energy_of_its_rotation_and_vibration_eV": 2.75, "kinetic_energy_of_the_slab_eV": 3.04, "largest_move_of_an_atom_of_the_slab_Å": 3.82}}, "least_energy_of_a_particle_that_could_give_the_kick": {"about": "By the kinematics of one elastic head-on collision, from the r²SCAN threshold. They hold only for one direct hit from behind the atom, as by an electron that has crossed a thin foil, and aren't thresholds for a plasma's ions.", "an_ion_eV": {"He": 39.8, "Ne": 17.9, "Ar": 17.9, "Kr": 23.1, "Xe": 29.9}, "an_electron_keV": 188.0}, "tests_of_the_method": {"The frozen removal energy in r²SCAN on a shifted 2×2 mesh": {"eV": 21.79, "difference_eV": 0.0, "difference_%": 0.0}}, "structure": {"about": "In Å, with atoms counted from 0.", "cell": [[12.048, 0.0, 0.0], [-0.184, 12.041, 0.0], [0.0, 0.0, 25.8]], "symbols": ["O", "Si", "Si", "Si", "O", "Si", "O", "O", "O", "O", "O", "O", "O", "O", "O", "O", "Si", "Si", "Si", "Si", "Si", "O", "O", "O", "O", "O", "H", "H", "O", "O", "H", "H", "H", "H", "Si", "Si", "O", "O", "O", "O", "O", "Si", "O", "O", "O", "O", "Si", "Si", "O", "Si", "Si", "O", "O", "O", "Si", "O", "O", "Si", "O", "O", "Si", "O", "Si", "Si", "Si", "O", "Si", "O", "O", "O", "O", "O", "O", "O", "O", "O", "O", "Si", "O", "O", "Si", "Si", "O", "O", "Si", "O", "Si", "Si", "O", "O", "O", "O", "O", "O", "O", "H", "H", "H", "F", "F", "H", "F", "F", "H", "H", "H", "H", "H", "H"], "positions": [[8.161, 3.645, 3.092], [6.606, 3.958, 3.436], [6.571, 8.685, 3.449], [0.771, 0.764, 3.654], [7.192, 10.182, 3.744], [9.444, 3.98, 4.027], [5.076, 8.57, 4.086], [7.549, 7.546, 4.092], [5.941, 2.668, 4.148], [2.237, 0.405, 4.21], [6.488, 5.182, 4.481], [9.145, 0.083, 4.704], [11.695, 0.874, 4.784], [9.067, 5.368, 4.81], [3.884, 10.753, 4.875], [9.703, 2.679, 4.951], [7.654, 6.183, 4.968], [7.948, 10.878, 5.0], [10.2, 1.178, 5.301], [4.285, 9.267, 5.312], [3.326, 0.06, 5.346], [8.806, 9.659, 5.647], [2.968, 8.441, 5.835], [6.863, 11.426, 6.101], [5.329, 9.28, 6.562], [2.308, 11.819, 6.685], [5.891, 4.253, 2.189], [6.495, 8.504, 2.0], [0.771, 2.226, 2.933], [0.269, 11.59, 2.618], [10.634, 4.226, 3.212], [2.94, 4.14, 3.884], [1.397, 2.37, 2.221], [11.44, 11.547, 2.236], [2.833, 4.277, 5.319], [5.273, 2.547, 5.618], [4.447, 1.169, 5.641], [2.687, 5.848, 5.643], [4.216, 3.724, 5.966], [1.548, 3.506, 5.954], [7.499, 6.413, 6.557], [2.991, 7.042, 6.654], [6.471, 2.643, 6.685], [10.207, 1.05, 6.918], [4.481, 6.914, 7.297], [11.497, 3.21, 7.579], [1.054, 3.266, 7.484], [6.972, 11.526, 7.722], [8.868, 3.162, 7.84], [10.237, 2.277, 7.993], [7.395, 2.502, 7.993], [1.93, 7.028, 7.887], [7.666, 0.928, 8.227], [8.104, 10.43, 8.107], [2.064, 0.369, 8.114], [1.784, 1.949, 8.034], [0.52, 11.716, 8.577], [11.509, 10.56, 8.895], [5.543, 11.349, 8.47], [3.077, 12.125, 9.144], [1.706, 5.931, 9.06], [12.448, 6.422, 9.86], [4.568, 11.848, 9.679], [8.04, 3.547, 12.265], [4.28, 5.226, 10.733], [5.295, 1.146, 10.37], [11.69, 6.437, 11.297], [2.957, 5.826, 10.084], [2.5, 8.855, 11.037], [12.364, 9.269, 9.434], [1.547, 4.489, 8.402], [9.36, 2.71, 11.944], [4.48, 10.701, 10.808], [9.805, 9.608, 11.897], [10.527, 11.168, 10.017], [6.651, 2.795, 11.877], [10.362, 1.754, 9.518], [9.211, 9.594, 7.242], [10.699, 10.142, 7.546], [9.192, 8.055, 7.728], [5.207, 8.268, 7.859], [7.929, 7.07, 7.963], [6.66, 7.957, 8.44], [4.274, 8.823, 9.053], [4.047, 9.151, 10.631], [10.117, 6.431, 11.057], [8.541, 6.258, 10.744], [5.765, 2.663, 10.545], [7.872, 7.642, 11.268], [5.034, 8.282, 11.588], [4.457, 3.641, 10.641], [8.324, 6.047, 9.142], [6.623, 3.137, 9.256], [7.976, 4.984, 11.528], [0.024, 7.761, 12.143], [9.493, 14.478, 11.062], [-1.871, 10.579, 10.771], [6.911, 7.802, 11.28], [12.137, 5.131, 12.073], [5.529, 5.921, 10.055], [10.46, 0.794, 9.746], [4.307, 5.682, 12.257], [7.998, 3.792, 13.824], [-1.48, 9.051, 12.134], [0.927, 8.116, 12.071], [13.837, 9.123, 10.41], [4.673, 7.625, 12.197], [9.062, 8.995, 11.732], [12.203, 8.391, 9.063]], "held_atoms": [0, 1, 2, 3, 4, 5, 6, 7, 8, 9, 10, 11, 12, 13, 14, 15, 16, 17, 18, 19, 20, 21, 22, 23, 24, 25, 26, 27, 28, 29, 30, 31, 32, 33], "kicked_atoms": [66], "direction_of_the_kick": [0, 0, 1], "moves_of_over_0.2_Å_by_the_end_of_the_trial_at_17.89_eV": {"O 39": [-0.22, 0.0, -0.13], "O 40": [-0.2, -0.17, -0.02], "O 43": [-0.05, 0.24, 0.0], "O 45": [0.09, 0.15, 0.19], "O 48": [-0.02, 0.07, 0.25], "O 53": [-0.13, -0.18, -0.1], "O 55": [-0.02, -0.1, -0.21], "Si 57": [-0.05, -0.13, 0.27], "O 61": [-0.11, -0.25, -0.04], "Si 63": [-0.23, -0.12, 0.13], "Si 64": [-0.24, -0.25, 0.01], "O 65": [0.11, -0.24, -0.06], "Si 66": [-5.58, 1.52, 5.86], "O 68": [-0.14, -0.2, -0.31], "O 69": [-0.1, -0.07, 0.36], "O 70": [0.19, -0.06, -0.08], "O 71": [-0.29, -0.18, 0.11], "O 73": [1.94, 0.41, 2.47], "O 75": [-0.2, -0.14, -0.01], "O 78": [-0.11, -0.09, 0.27], "O 79": [-0.01, -0.18, -0.14], "O 82": [0.11, 0.18, -0.07], "Si 84": [-0.19, -0.12, -0.05], "O 85": [-4.26, 3.03, 6.66], "Si 86": [-1.21, -0.19, -0.08], "Si 87": [-0.13, -0.2, -0.07], "O 88": [-0.65, -0.14, 0.04], "O 89": [-0.25, -0.26, -0.02], "O 90": [-0.2, -0.25, -0.05], "O 91": [-0.42, -0.06, 0.04], "O 94": [-5.01, -0.52, 3.96], "H 95": [-0.31, -0.19, 0.1], "H 96": [0.49, 0.48, 0.22], "H 97": [-0.5, -0.05, 0.54], "F 98": [-7.1, 1.82, 4.6], "F 99": [0.06, -0.41, 0.12], "F 101": [-0.07, -0.29, -0.03], "F 102": [-0.34, -0.06, 0.09], "H 103": [1.23, 1.45, 3.08], "H 104": [-5.14, -0.57, 3.5], "H 105": [-0.35, -0.24, -0.09], "H 106": [-0.59, 0.03, -0.07], "H 107": [2.45, 0.13, 2.92], "H 108": [-0.07, -1.21, 0.9]}}, "run_times": ["r²SCAN relaxation in VASP (109 atoms): 1,020 s on 32 vCPUs (AMD EPYC).", "single point in VASP (r²SCAN), 10 runs (101 to 109 atoms): 52 to 4,113 s each on 32 vCPUs (AMD EPYC, Intel Xeon).", "single points of a free atom or molecule in VASP, in several spin states (r²SCAN), 7 runs (1 to 5 atoms): 33 to 161 s each on 16 vCPUs (AMD EPYC, Intel Xeon).", "a leg of a r²SCAN trajectory in VASP, 44 runs (109 atoms): 302 to 6,826 s each on 32 vCPUs (AMD EPYC, Intel Xeon).", "single points in VASP (r²SCAN, r²SCAN+rVV10, PBEsol, RPBE), 2 runs (108 to 109 atoms): 158 to 836 s each on 32 vCPUs (AMD EPYC, Intel Xeon).", "single points of a free atom or molecule in VASP, in several spin states (r²SCAN, r²SCAN+rVV10, PBEsol, RPBE) (1 atoms): 51 s on 16 vCPUs (AMD EPYC).", "r²SCAN single point in VASP, with Bader's charges by critic2 (109 atoms): 205 s on 32 vCPUs (AMD EPYC).", "single points in VASP (r²SCAN, HSE06), 2 runs (108 to 109 atoms): 386 to 1,598 s each on 32 vCPUs (AMD EPYC).", "single points of a free atom or molecule in VASP, in several spin states (r²SCAN, HSE06) (1 atoms): 46 s on 16 vCPUs (AMD EPYC)."]}